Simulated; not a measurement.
{"formula": "TiOBr", "space_group": "Pmmn", "property": "relaxed structure and ground state", "method": {"name": "r²SCANh", "program": "dft", "in_general": "The crystal is relaxed with density functional theory in a plane-wave PAW code, using r²SCANh, a hybrid of r²SCAN with a tenth of exact exchange, with spin. DFT starts from a learned potential's guess (PET-MAD or PET-OMat) where that lies near the starting structure, and from the starting structure too where the guess goes far. A few collinear magnetic orders are tried wherever a moment survives, and the relaxation keeps the starting symmetry unless such an order lowers it. All this is at 0 K, for perfectly ordered crystals, without zero-point energy, spin–orbit coupling, a Hubbard U or long-range dispersion forces. Here r²SCAN relaxes each crystal first and searches its magnetic orders. r²SCANh then relaxes it again on a coarser k-mesh, and its energy is corrected to the usual mesh by the change that r²SCAN shows between the two. That leaves an error of about 2 meV per atom in an insulator, and up to 20 in a metal. Where both functionals give a crystal no moments and a gap of over 0.15 eV, and r²SCAN shows that the coarser mesh displaces its structure, that is corrected in the same way."}, "caution": "Some of these results are doubtful; see the notes after them.", "structure": {"origin_choice": 2, "cell": {"a": 3.513, "b": 3.768, "c": 8.796}, "sites": [["Ti", "2a", 0.25, 0.25, 0.1065], ["O", "2b", 0.25, 0.75, 0.048], ["Br", "2b", 0.25, 0.75, 0.6827]], "relaxed_in": "r²SCANh", "starting_structure": "a measured one from the Crystallography Open Database", "before_relaxation": {"space_group": "Pmmn", "origin_choice": 2, "cell": {"a": 3.487, "b": 3.787, "c": 8.529}, "sites": [["Ti", "2a", 0.25, 0.25, 0.1108], ["O", "2b", 0.25, 0.75, 0.055], ["Br", "2b", 0.25, 0.75, 0.672]]}}, "values": {"volume_Å3_per_atom": 19.41, "density_g_per_cm3": 4.1, "band_gap_eV": 1.53, "least_direct_gap_eV": 1.65, "magnetic_order": "antiferromagnetic", "net_spin_moment_μB_per_formula_unit": 0.0, "largest_atomic_spin_moment_μB": 0.68}, "measured": ["Measured at an unlisted temperature: a = 3.487 Å, b = 3.787 Å and c = 8.529 Å (Zeitschrift für anorganische und allgemeine Chemie 387, 137, 1972; COD 1523160). The relaxed volume is 3.4% larger. In the measured cell, the relaxed fractional coordinates put every atom within 0.10 Å of its measured place."], "notes_on_the_results": {"notes": ["Relaxed TiOBr: space group Pmmn, 6 atoms in the primitive cell, 19.41 Å³ per atom, 4.10 g/cm³", "Neighbours: Ti has 4 O (2 at 1.95 and 2 at 2.22 Å, the nearest two 149° apart) and 2 Br at 2.55 Å [TiO₄Br₂ octahedron, uneven bonds, angles 81 to 105°]. O has 4 Ti (2 at 1.95 and 2 at 2.22 Å, the nearest two 149° apart). Br has 2 Ti at 2.55 Å (87° apart). The shortest Ti–Ti distance is 3.18 Å.", "The strongest bonds, judged by their lengths, form layers, and the shortest contact between those is Br–Br at 4.12 Å.", "DFT ends in this structure from the starting structure. From a learned potential's guess it ends in another form, which isn't clearly lower. The other start was tried in r²SCAN alone.", "Formation energy: −2.514 eV per atom, from hcp Ti (space group P6_3/mmc), O₂ molecules and solid Br₂ (space group Cmce).", "Magnetism: antiferromagnetic, with no net moment. Spins are opposed in half of the Ti–Ti pairs at 3.18 Å and in all at 3.51 Å. The spins form alternating (102) layers, 2.7 Å apart. The pairs that O bridges at over 140° are Ti–O–Ti at 3.77 Å (149°), all parallel. The moments within atomic spheres, whose radii are about 0.4 of each atom's shortest bond and so grow with it, are Ti ±0.68 μB. r²SCAN searched the magnetic orders from ten collinear starts, and its best with opposed spins was then relaxed in r²SCANh, as were parallel spins. In r²SCANh it lies 7.9 meV per Ti below them. In r²SCAN itself, the best order with opposed spins lies 11.6 meV per Ti below parallel spins. The parallel state has little or no gap there.", "r²SCAN had relaxed the crystal to 19.40 Å³ per atom.", "Band gap (r²SCANh): 1.53 eV, indirect. The least direct gap is 1.65 eV. That is in the zone of the magnetic cell, which is twice as large as the crystal's primitive cell and folds its bands. On this structure r²SCAN's gap is 0.27 eV, and its least direct gap is 0.36 eV."]}, "run_times": {"this_calculation": ["r²SCAN single point, 32 runs: from 4 s (6 atoms, 168 k-points, light settings) to 16 s (12 atoms, 96 k-points, spin-polarised, light settings) on 4 vCPUs, summing to 4.5 min.", "r²SCAN single point, 4 runs (spin-polarised): from 8 s (12 atoms, 168 k-points) to 14 s (24 atoms, 54 k-points, light settings) on 16 vCPUs (AMD EPYC), summing to 49 s.", "r²SCAN relaxation, 2 runs (6 atoms): 17 s (144 k-points, spin-polarised, 6 steps) and 21 s (336 k-points, 9 steps) on 4 vCPUs (AMD EPYC).", "r²SCAN relaxation, 10 runs: from 7 s (6 atoms, 294 k-points, spin-polarised, 5 steps) to 57 s (12 atoms, 360 k-points, spin-polarised, 6 steps) on 16 vCPUs, summing to 4.0 min.", "r²SCANh single point, 3 runs (spin-polarised): from 18 s (12 atoms, 36 k-points) to 48 s (12 atoms, 54 k-points) on 16 vCPUs, summing to 85 s.", "PBEsol+U single point, 4 runs (spin-polarised): from 3 s (6 atoms, 24 k-points) to 4 s (12 atoms, 12 k-points) on 4 vCPUs (AMD EPYC), summing to 14 s.", "PBEsol+U search for the lowest filling of the orbitals, 2 runs (spin-polarised, light settings): 10 s (6 atoms, 24 k-points) and 24 s (12 atoms, 12 k-points) on 4 vCPUs (AMD EPYC).", "r²SCANh single point, 2 runs (spin-polarised): 2.2 min (6 atoms, 108 k-points) and 3.9 min (12 atoms, 54 k-points) on 16 vCPUs (AMD EPYC).", "r²SCANh relaxation, 2 runs (spin-polarised): 48 s (6 atoms, 108 k-points, 5 steps) and 2.4 min (12 atoms, 54 k-points, 6 steps) on 16 vCPUs.", "r²SCAN single point with band energies, 2 runs (12 atoms, 168 k-points, spin-polarised): 13 s (bands at 18 k-points) and 36 s (bands at 159 k-points) on 16 vCPUs (Intel Xeon).", "r²SCANh single point with band energies, 2 runs (12 atoms, 36 k-points, bands at 1 k-point, spin-polarised): 24 s each on 16 vCPUs (AMD EPYC).", "Together these used 4.9 vCPU-hours."]}}